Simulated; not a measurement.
{"formula": "BiAsO4", "space_group": "I4_1/a", "property": "quasiparticle band gap", "method": {"name": "G₀W₀ from r²SCAN, without phonons or spin–orbit coupling, but for the values that name the coupling", "program": "dft", "known_error": "In our tests on nine simple compounds of Tl, Pb or Bi, G₀W₀ from r²SCAN was 0.3 eV too wide on average with spin–orbit coupling."}, "notes": ["For the gap with spin–orbit coupling, each band edge is moved as the coupling moves it in r²SCAN.", "Excitons absorb light below this gap: by some tens of meV in a covalent semiconductor, by up to several tenths of an eV in an oxide, and by 1 to 4 eV where molecular ions or separate groups, such as NO₂⁻ or VO₄³⁻, hold them.", "The DFT code gives the quasiparticle levels, and our own scripts extrapolate them in plane waves and k-points and interpolate them onto a denser mesh of k-points.", "Coordinates of k are in the reciprocal axes of the conventional cell."], "structure": {"origin_choice": 2, "cell": {"a": 5.096, "c": 11.702}, "sites": [["Bi", "4a", 0, 0.25, 0.125], ["As", "4b", 0, 0.25, 0.625], ["O", "16f", 0.14, 0.0044, 0.7023]], "relaxed_in": "r²SCAN", "starting_structure": "a calculated one from the Materials Project"}, "values": {"band_gap_eV": 4.89, "gap_type": "indirect", "valence_top_at": "near k = (0.39, 0.03, 0)", "conduction_bottom_at": "near k = (0.57, 0.13, 0)", "least_direct_gap_eV": 5.02, "least_direct_gap_at": "near k = (0.5, 0.06, 0)", "numerical_error_eV": 0.09, "quasiparticle_weight_at_valence_top": 0.78, "quasiparticle_weight_at_conduction_bottom": 0.82, "gap_between_the_same_states_in_r²SCAN_eV": 3.55, "gap_between_the_same_states_with_bare_exchange_eV": 11.6, "band_gap_with_spin_orbit_eV": 4.38, "least_direct_gap_with_spin_orbit_eV": 4.5}, "ground_state": {"method": "r²SCAN", "program": "dft", "energy_above_hull_meV_per_atom": 0, "band_gap_eV": 3.55, "band_gap_with_spin_orbit_eV": 3.05, "magnetic_order": "none"}, "notes_on_the_results": {"notes": ["At their nearest, the two edges' k-points lie 0.25 Å⁻¹ apart.", "On 64 k-points, with the screening and the empty bands cut off at 100 eV, G₀W₀'s gap is an unconverged 4.59 eV. Extrapolating the mesh, from 27 and 64 points, changes that by +0.01 eV. Extrapolating the basis, by runs with harder PAW files and cutoffs of up to 260 eV on a coarser mesh, and by a remainder that is fitted to higher cutoffs in small cells, changes it by +0.30 eV. An edge lies between the mesh's points, where the correction is interpolated. The numerical error is about ±0.09 eV, mostly from the basis."]}, "run_times": {"this_property": ["G₀W₀@r²SCAN quasiparticle energies with their ground state, 4 runs (12 atoms): from 8 s (2×2×2 k-mesh, 399 bands, 100 eV screening cutoff) to 25 s (2×2×2 k-mesh, 793 bands, 165 eV screening cutoff) on 4 vCPUs (Intel Xeon), summing to 63 s.", "G₀W₀@r²SCAN quasiparticle energies with their ground state, 2 runs (12 atoms): 21 s (4×4×4 k-mesh, 399 bands, 100 eV screening cutoff) and 43 s (2×2×2 k-mesh, 1,508 bands, 260 eV screening cutoff) on 16 vCPUs.", "r²SCAN single point with band energies, 2 runs (12 atoms, 75 k-points): 4 s (bands at 3 k-points) and 11 s (bands at 12 k-points) on 4 vCPUs.", "r²SCAN+SOC single point with band energies (12 atoms, 75 k-points, with a search for the band edges over many further k-points): 11 s on 16 vCPUs (AMD EPYC).", "Together these used 25 vCPU-minutes."]}}